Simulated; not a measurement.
{"formula": "TbTmO2(OH)2", "space_group": "Pm", "property": "refractive index and optical absorption", "method": {"name": "r²SCAN by independent particles, moved to HSE06's gap, without excitons, local fields, phonons or spin–orbit coupling", "program": "our DFT code", "known_error": "We have no test with 4f electrons held in the core, and in our tests on 54 other crystals with direct gaps over 1.2 eV, it missed the refractive index measured below the gap by 3% on average."}, "notes": ["The 4f electrons of Tb and Tm are held in the core, so every transition from or to them is missing, and the real crystal can absorb light below these onsets.", "The remaining notes are on the crystal's structure and ground state.", "Tb and Tm are calculated as trivalent, with their 4f electrons held in the core, so those moments and levels are left out. Their PAW files are pslibrary's, regenerated with an added f projector that was set by agreement with VASP.", "Tb's filled 4f level can really lie above the anions' bands, and narrow the gap greatly. Tm's empty 4f level may really lie below the conduction band, and narrow the gap.", "The gap in r²SCAN is usually too narrow, unless a real 4f level lies inside it."], "values": {"refractive_index_at_long_wavelengths": 1.83, "electronic_permittivity": 3.36, "refractive_index_at_589_nm": 1.86, "refractive_index_at_589_nm_by_polarisation": {"perpendicular to the ab plane": 1.82, "along b": 1.87, "along a": 1.87}, "birefringence_at_long_wavelengths": 0.048, "birefringence_at_589_nm": 0.049, "abbe_number": 53, "onset_of_direct_absorption_at_1_per_μm_eV": 6.18, "onset_above_band_gap_eV": 0.52, "onset_of_direct_absorption_at_10_per_μm_eV": 6.61, "direct_absorption_at_589_nm_per_μm": 0, "efficiency_of_an_ideal_solar_cell_0.5_μm_thick_by_direct_absorption_percent": 0.0}, "structure": {"cell": {"a": 4.275, "b": 3.605, "c": 5.923, "beta": 109.09}, "sites": [["Tb", "1a", 0, 0, 0], ["Tm", "1b", 0.3339, 0.5, 0.6215], ["O", "1a", 0.4212, 0, 0.3781], ["O", "1a", 0.4294, 0, 0.855], ["O", "1b", 0.8969, 0.5, 0.7531], ["O", "1b", 0.9209, 0.5, 0.2546], ["H", "1a", 0.6556, 0, 0.4053], ["H", "1b", 0.6928, 0.5, 0.247]], "relaxed_in": "r²SCAN", "starting_structure": "a calculated one from the Open Quantum Materials Database"}, "ground_state": {"method": "r²SCAN", "program": "our DFT code", "energy_above_hull_meV_per_atom": 3, "magnetic_order_without_4f_moments": "none"}, "notes_on_the_results": {"notes": ["Every transition is moved up by 1.01 eV, which makes the least direct gap 5.73 eV, as in HSE06. The band gap in HSE06 is 5.66 eV, and without phonons nothing is absorbed between the two.", "The transition across r²SCAN's least direct gap, at Γ, is weak: its Kane energy 2|p|²/m is 0.71 eV, as a mean over polarisations. The first transition at that point whose mean Kane energy is 1 eV or more lies 0.48 eV higher.", "Direct absorption that is under 1 per μm, but can still matter in a thick piece, begins at the least direct gap of 5.73 eV.", "Some polarisation reaches 1 per μm at 5.77 eV, and at 6.46 eV all of them do, a spread of 0.69 eV. The first polarisation lies along a and the last perpendicular to the ab plane, 89° apart.", "Up to 13 eV, the mean ε₂, smoothed by 0.1 eV, has peaks of 4.6 at 9.8 eV and 5.5 at 12.1 eV.", "The onsets share the error of HSE06's gap. In our tests on crystals other than halides to which it gave 4 to 6 eV, HSE06 missed 14 measured band gaps by 0.4 eV on average, nearly always too narrow, and 28 edges of absorption by as much, either way."]}, "run_times": {"this_property": ["Our DFT code, HSE06 single point with band energies (8 atoms, 75 k-points, bands at 4 k-points): 18 s on 16 vCPUs (Intel Xeon).", "Our DFT code, r²SCAN single point with independent-particle optics (8 atoms, 200 k-points, 100-point k-mesh for the optics, 56 bands, k·p interpolation between the k-points): 41 s on 4 vCPUs (Intel Xeon).", "Our DFT code, r²SCAN single point with independent-particle optics (8 atoms, 200 k-points, 1 k-point for the optics, 25 empty bands): 22 s on 4 vCPUs (Intel Xeon).", "Together these used 9.0 vCPU-minutes."]}}